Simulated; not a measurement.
{"formula": "Fr2RbZnF6", "space_group": "Fm-3m", "property": "electric field gradients and quadrupole couplings", "method": {"name": "r²SCAN", "program": "dft", "known_error": "In our tests on 74 crystals, none a known magnet or with a U, 83 quadrupole couplings lay typically 10% from the measured ones, but small ones can be far off, and in four salts with nearly degenerate d orbitals Fe's Mössbauer splittings were mostly 1.6 to 3 times too large."}, "notes": ["The gradients are for atoms at rest. Vzz is the tensor's principal value of largest size.", "The gradients are those of the magnetic state, whose order, uneven filling of the orbitals or slight distortion can give a site a gradient or an asymmetry that the structure's symmetry forbids. Where it makes a site's atoms differ, the largest is given.", "The values leave out spin–orbit coupling.", "The remaining notes are on the crystal's structure and ground state.", "Nearly all the compounds of Fr from which the hull is built are copies of like elements' compounds, so a missing competing phase is likelier than usual.", "Without a U, r²SCAN can turn an insulating oxide or halide with moments into a metal.", "r²SCAN can give a metal moments that are too large, or that the real one lacks, and can choose the wrong order."], "caution": "The crystal's structure or ground state is in some doubt; see the notes after the results.", "structure": {"cell": {"a": 9.256}, "sites": [["Fr", "8c", 0.25, 0.25, 0.25], ["Rb", "4a", 0, 0, 0], ["Zn", "4b", 0.5, 0.5, 0.5], ["F", "24e", 0.2894, 0, 0]], "relaxed_in": "r²SCAN", "starting_structure": "a guess, made by putting other elements into another crystal's structure, with its cell estimated from like compounds, by learned potentials and a fit to DFT's volumes"}, "values": {"sites": {"Fr": {"Vzz_1e21_V_per_m2": 0.0}, "Rb": {"Vzz_1e21_V_per_m2": 0.0}, "Zn": {"Vzz_1e21_V_per_m2": 0.0}, "F": {"Vzz_1e21_V_per_m2": 12.1, "asymmetry": 0.0, "Vzz_axis": "along ⟨100⟩ (towards a neighbouring Zn)"}}}, "ground_state": {"method": "r²SCAN", "program": "dft", "energy_above_hull_meV_per_atom": 0, "magnetic_order": "ferromagnetic", "kind_of_order_is_decided_in_this_method": false}, "notes_on_the_results": {"notes": ["Among the atoms of F, Vzz lies along 3 different directions.", "By Löwdin's projections, F's p orbital along the axis of Vzz holds 1.79 electrons, and the two across it 1.97 each on average. These counts move charge from anions to cations, so they compare only between sites with like neighbours, and to about 0.03 electron. In our tests an imbalance of under 0.2 electron followed the gradient poorly.", "The remaining notes are on the crystal's structure and ground state.", "The magnetic order is undecided, since the lowest states are too close to rank with confidence.", "The Zn ions lie on a symmetry axis and, by a rough count from the net moment, may have their d level partly filled. Uniform strains that split it led to no clearly lower state, but no run started from a Jahn–Teller distortion that alternates from ion to ion. So r²SCAN could have missed a gap that needs such a distortion, or an order of the orbitals or charges."]}, "run_times": {"this_property": ["r²SCAN single point with electric field gradients, 2 runs (10 atoms, spin-polarised): 20 s (1,024 k-points) and 28 s (2,000 k-points) on 16 vCPUs (Intel Xeon).", "r²SCAN single point (10 atoms, 432 k-points, spin-polarised): 46 s on 4 vCPUs (Intel Xeon).", "Together these used 16 vCPU-minutes."]}}